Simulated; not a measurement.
{"formula": "Ce2NpN2Se2", "space_group": "C2/m", "property": "relaxed structure and formation energy", "method": {"name": "r²SCAN", "program": "dft", "known_error": "On compounds of Pa to Cm in our tests, with or without rVV10, it missed over 50 measured formation enthalpies by 0.07 to 0.08 eV per atom and 147 volumes by 2.2% on average."}, "notes": ["A learned potential took the relaxation's first steps, and DFT finished it. No distortion of lower symmetry was looked for, except any that an order of spins or orbitals brings, so the crystal may be unstable against one.", "The values with spin–orbit coupling rest on a further run, with no atom moved and the spins started along c. All the others leave it out. With Pa to Cm we haven't tested the coupling's effect on the formation energy against measurement, and it can differ much between functionals and between programs.", "The hull is built from a list of measured and predicted phases of these elements, in the same method. Most of those were relaxed by a learned potential and then loosely by DFT, which in a few left the potential's cell as it was.", "In our tests the cohesive energies of Th to Cm missed by up to 1 eV per atom.", "Our list of phases has no other structure of this formula, so none was compared.", "r²SCAN leaves the 4f electron of trivalent Ce at the Fermi level, which can make an insulator a metal. A partly filled 4f shell has several states in r²SCAN, and a calculation can end in one that is up to 0.1 eV per atom above the lowest.", "A partly filled 5f shell has several states in r²SCAN, and a calculation can end in one that is up to 0.1 eV per atom above the lowest, with another gap and another ranking of the magnetic orders. In our tests, r²SCAN's volumes for metals with moments on uranium, plutonium or americium ran from 6% too small to 15% too large.", "The moments on neptunium are the spins alone, without the orbital moment, which opposes the spin and is usually as large or larger. The real moments on neptunium, and their order, may be quite different, and in many such metals they vanish.", "Neptunium has no stable isotope, so this crystal is radioactive.", "r²SCAN can give a metal moments that are too large, or that the real one lacks, and can choose the wrong order.", "The moment on Ce is the spin alone, without the orbital moment, which opposes the spin and is usually larger."], "caution": "Some of these results are doubtful; see the notes after them.", "values": {"formation_energy_eV_per_atom": -1.99, "energy_above_hull_meV_per_atom": 0, "cohesive_energy_eV_per_atom": 5.84, "band_gap_eV": 0.0, "states_at_fermi_level_per_eV_per_atom": 0.1, "unenhanced_sommerfeld_coefficient_mJ_per_K2_per_mol_of_atoms": 0.24, "density_g_per_cm3": 7.64, "volume_Å3_per_atom": 21.83, "magnetic_order": "ferromagnetic", "kind_of_order_is_decided_in_this_method": false, "net_moment_μB_per_formula_unit": 5.0, "formation_energy_with_spin_orbit_eV_per_atom": -1.983, "band_gap_with_spin_orbit_eV": 0.0, "states_at_fermi_level_with_spin_orbit_per_eV_per_atom": 0.12, "dimensions_of_bonding": 3, "is_polar": false, "nearest_neighbours_Å": {"Np–N": 2.09, "Ce–N": 2.41, "Np–Se": 2.93}, "neighbours": {"Ce": "3 N at 2.41 Å and 5 Se (2 at 3.24, 1 at 3.32 and 2 at 3.54 Å)", "Np": "2 N at 2.09 Å (180° apart) and 4 Se at 2.93 Å [NpN₂Se₄ octahedron, angles 86 to 94°]", "N": "1 Np at 2.09 Å and 3 Ce at 2.41 Å", "Se": "2 Np at 2.93 Å (86° apart) and 5 Ce (2 at 3.24, 1 at 3.32 and 2 at 3.54 Å)"}, "shortest_distances_of_other_pairs_Å": {"Ce–Np": 3.68, "Ce–Ce": 3.75, "Np–Np": 3.98}, "lowest_mixture_of_other_formulas": [{"formula": "Ce4N2Se3", "space_group": "C2/c", "share_of_atoms": 0.643, "formation_energy_eV_per_atom": -2.079, "structure_is_from": "the Materials Project"}, {"formula": "Np2N2Se", "space_group": "P-3m1", "share_of_atoms": 0.357, "formation_energy_eV_per_atom": -1.786, "structure_is_by_analogy": true}], "energy_above_that_mixture_meV_per_atom": -16}, "structure": {"cell": {"a": 12.311, "b": 3.984, "c": 7.327, "beta": 121.74}, "sites": [["Ce", "4i", 0.1915, 0, 0.7478], ["Np", "2a", 0, 0, 0], ["N", "4i", 0.1894, 0, 0.0755], ["Se", "4i", 0.4309, 0, 0.6622]], "relaxed_in": "r²SCAN", "before_relaxation": {"source": "a calculated one from the Alexandria database", "left_out_as_compressed": true, "compared_with": "the relaxed cell, which is over 3% larger"}}, "notes_on_the_results": {"notes": ["The states at the Fermi level are averaged over about 0.1 eV. Its bands overlap so little that this average may be what gives it most of them, so they and the Sommerfeld coefficient are only rough.", "Through its 3 N and 5 Se, Ce shares faces with 3 Ce and 1 Np, edges with 6 Ce and 3 Np, and corners with 4 Ce and 4 Np. Through its 2 N and 4 Se, Np shares faces with 2 Ce, edges with 6 Ce and 2 Np, and corners with 8 Ce.", "The formation energy is relative to fcc Ce, α-Np, N₂ molecules and trigonal Se.", "The magnetic order is undecided, since the lowest states are too close to rank with confidence.", "It has no gap, as the valence and conduction bands overlap, by at least 0.11 eV. DFT can miss strong correlation in the 5f bands of neptunium, so the real states at the Fermi level may be quite different.", "With spin–orbit coupling it has no gap, as the valence and conduction bands, of both spins together, overlap by at least 0.09 eV. Without it there is none, as they overlap by at least 0.11 eV. The two overlaps come from different k-points, so a change in them needn't all be the coupling's.", "Its bands, in r²SCAN, touch or overlap only slightly, and that functional can close a real gap."]}, "run_times": {"relaxation_and_ground_state": ["The learned potential PET-OMat, first guess at the structure, which DFT may not use (7 atoms): 9 s on 4 vCPUs (Intel Xeon).", "r²SCAN single point, 9 runs (7 atoms): from 41 s (225 k-points, light settings) to 10 min (225 k-points, spin-polarised, light settings) on 4 vCPUs (Intel Xeon), summing to 35 min.", "r²SCAN single point, 13 runs (spin-polarised): from 84 s to 5.7 min (both of those: 14 atoms, 120 k-points, light settings) on 16 vCPUs (Intel Xeon), summing to 45 min.", "r²SCAN relaxation (7 atoms, 288 k-points, spin-polarised, 9 steps): 5.4 min on 16 vCPUs (Intel Xeon).", "r²SCAN single point with band energies, 4 runs (7 atoms, 640 k-points, spin-polarised): from 1.9 min (bands at 14 k-points) to 3.3 min (bands at 21 k-points) on 16 vCPUs (Intel Xeon), summing to 10 min.", "r²SCAN single point with density of states (7 atoms, 135 k-points, 1,080-point k-mesh for the density of states, spin-polarised): 52 s on 16 vCPUs (Intel Xeon).", "r²SCAN+SOC single point with density of states (7 atoms, 135 k-points, 1,080-point k-mesh for the density of states): 5.3 min on 16 vCPUs (Intel Xeon).", "r²SCAN+SOC single point with band energies (7 atoms, 135 k-points, bands at 18 k-points): 2.2 min on 16 vCPUs (AMD EPYC).", "Together these used 21 vCPU-hours."]}}